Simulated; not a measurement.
{"formula": "Nd5Sb3", "space_group": "P6_3/mcm", "property": "Mössbauer parameters", "of": {"nucleus": "121Sb"}, "method": {"name": "r²SCAN+rVV10", "program": "our DFT code", "known_error": "In our tests its isomer shifts missed 16 measured ones by 0.5 mm/s on average, and its quadrupole couplings missed 83 measured ones of various elements, three of them Sb's, by 10% in the median."}, "notes": ["The parameters are for atoms at rest. Velocities are for the γ ray of 37.13 keV. The coupling is eQVzz, for the ground level's tabulated quadrupole moment Q of −543 mb (Stone, IAEA, INDC(NDS)-0833, 2021).", "The isomer shift is against InSb, from the density at the nucleus by a straight line that is fitted to the measured shifts of 16 sites. In our tests that line put InSb itself at +0.47 mm/s, and not at zero. How well it ranks similar crystals hasn't been tested. Any hyperfine field from the 4f moments of Nd is left out.", "Spin–orbit coupling is left out, which can move the gradients at and beside Sb. In our tests it moved some heavy elements' by next to nothing, and Bi's in Bi₂Se₃ by over half.", "The remaining notes are on the crystal's structure and ground state.", "Nd is calculated as trivalent, with its 4f electrons held in the core, so their moment and levels are left out. Its PAW file is pslibrary's, regenerated with an added f projector that was set by agreement with VASP.", "The ground state's values with spin–orbit coupling are our DFT code's without it, plus the changes that VASP finds in r²SCAN, since our DFT code can't add it with our PAW files that hold 4f electrons in the core."], "caution": "The crystal's structure or ground state is in some doubt; see the notes after the results.", "structure": {"cell": {"a": 9.304, "c": 6.471}, "sites": [["Nd", "4d", "1/3", "2/3", 0], ["Nd", "6g", 0.2509, 0, 0.25], ["Sb", "6g", 0.6151, 0, 0.25]], "relaxed_in": "r²SCAN+rVV10", "starting_structure": "a calculated one from the Materials Project"}, "values": {"sites": {"Sb": {"isomer_shift_mm_per_s": 1.39, "quadrupole_coupling_mm_per_s": -2.86, "Vzz_1e21_V_per_m2": 6.53, "asymmetry": 0.58, "Vzz_axis": "along c"}}}, "ground_state": {"method": "r²SCAN+rVV10", "program": "our DFT code", "energy_above_hull_meV_per_atom": 0, "magnetic_order_without_4f_moments": "none"}, "notes_on_the_results": {"notes": ["By Löwdin's projections, Sb's valence shell holds 1.51 s and 3.80 p electrons, of which the p orbital along the axis of Vzz holds 1.25 electrons, and the two across it 1.27 each on average. These counts move charge from anions to cations, so they compare only between sites with like neighbours, and to about 0.03 electron. In our tests an imbalance of under 0.2 electron followed the gradient poorly. In a few test crystals an s electron was worth about −19 mm/s of shift, and a p electron +1.", "The remaining notes are on the crystal's structure and ground state.", "Learned potentials relaxed some other structures of this formula and put them higher, and DFT didn't calculate them, so one may still be lower."]}, "run_times": {"this_property": ["Our DFT code, r²SCAN+rVV10 single point with electric field gradients, 2 runs (16 atoms): 14 s (216 k-points) and 20 s (490 k-points) on 16 vCPUs (AMD EPYC).", "Our DFT code, r²SCAN+rVV10 single point (16 atoms, 216 k-points): 23 s on 16 vCPUs (AMD EPYC).", "Together these used 15 vCPU-minutes."]}}